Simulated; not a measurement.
{"formula": "Ca2FeOsO6", "space_group": "P2_1/c", "property": "refractive index and optical absorption", "method": {"name": "r²SCAN+U by independent particles, moved to HSE06's gap, without excitons, local fields, phonons or spin–orbit coupling", "program": "dft", "known_error": "We have no test on magnets, and in our tests on 54 other crystals with direct gaps over 1.2 eV, it missed the refractive index measured below the gap by 3% on average."}, "notes": ["In a magnet one shift for all transitions is crude, and those within an ion's own shell, which colour many such crystals, are missing. If p, d or f levels of Os form a band edge, spin–orbit coupling mixes them, which can brighten a weak or forbidden transition, though not one that parity forbids.", "Spin–orbit coupling, which is left out, may change the gap and this spectrum.", "The onsets share the error of HSE06's gap. In our tests on 44 magnetic insulators of 3d metals, HSE06 missed the measured gap, mostly an edge of absorption, by 0.7 eV on average, and was usually too wide.", "Coordinates of k are in the reciprocal axes of the conventional cell.", "The remaining notes are on the crystal's structure and ground state.", "With spin–orbit coupling a gap in r²SCAN+U is usually too narrow, so it needn't be nearer the real one than the gap without.", "The magnetic orders were compared without spin–orbit coupling, which is strong on Os, and can change which is lowest.", "r²SCAN+U can choose the wrong magnetic order, or give one to a crystal that really has none."], "caution": "Some of these results are doubtful; see the notes after them.", "structure": {"cell": {"a": 5.372, "b": 5.528, "c": 9.359, "beta": 125.01}, "sites": [["Ca", "4e", 0.2366, 0.0534, 0.7493], ["Fe", "2a", 0, 0, 0], ["Os", "2d", 0.5, 0, 0.5], ["O", "4e", 0.16, 0.2005, 0.4539], ["O", "4e", 0.2557, 0.7085, 0.4522], ["O", "4e", 0.3439, 0.0265, 0.2536]], "relaxed_in": "r²SCAN+U (U = 2.5 eV on Fe)", "starting_structure": "a calculated one from the Materials Project"}, "values": {"refractive_index_at_long_wavelengths": 2.38, "electronic_permittivity": 5.67, "refractive_index_at_589_nm": 2.61, "refractive_index_at_589_nm_by_polarisation": {"along c": 2.58, "perpendicular to the bc plane": 2.6, "along b": 2.63}, "birefringence_at_long_wavelengths": 0.033, "birefringence_at_589_nm": 0.05, "abbe_number": null, "onset_of_direct_absorption_at_1_per_μm_eV": 2.57, "onset_above_band_gap_eV": 0.34, "onset_of_direct_absorption_at_10_per_μm_eV": 2.73, "direct_absorption_at_589_nm_per_μm": 0, "efficiency_of_an_ideal_solar_cell_0.5_μm_thick_by_direct_absorption_percent": 9.8}, "ground_state": {"method": "r²SCAN+U", "program": "dft", "energy_above_hull_meV_per_atom": 0, "magnetic_order": "ferrimagnetic"}, "notes_on_the_results": {"notes": ["Every transition is moved up by 1.03 eV, which makes the least direct gap 2.45 eV, as in HSE06. The band gap in HSE06 is 2.23 eV, and without a phonon or the flip of a spin nothing is absorbed between the two.", "The transition across r²SCAN+U's least direct gap, at a point near k = (0.09, 0.09, −0.07), is forbidden or nearly so: its Kane energy 2|p|²/m is under 0.01 eV. The first transition at that point whose mean Kane energy is 1 eV or more lies 2.21 eV higher.", "The polarisations' onsets lie close together: their spread, from where one reaches 1 per μm to where all do, is 0.01 eV.", "Up to 9 eV, the mean ε₂, smoothed, has 5 peaks, of which the lowest in energy and the most prominent are 4.3 at 3.0 eV, 4.4 at 3.9 eV, 6.5 at 5.0 eV and 4.8 at 8.0 eV.", "The mean index rises by 0.3795 from 656 to 486 nm, for an Abbe number of 4.2, which doesn't count, since the crystal absorbs at or near those wavelengths.", "Sunlight (AM1.5G) offers 10.2 mA/cm² above the band gap of 2.23 eV, of which a film 500 nm thick on a mirror, with no reflection at its front, absorbs 5.6 by direct transitions. With only the radiative loss of a perfect absorber with that gap, a film's efficiency would be 9.8%.", "HSE06 can hold up moments and open a false gap in a compound of a 4d or 5d metal that is really a metal, as many ruthenates and molybdates are.", "The remaining notes are on the crystal's structure and ground state.", "The crystal has moments on Os, which has no U, and in our tests on such compounds the gap in r²SCAN+U was typically a third of HSE06's."]}, "run_times": {"this_property": ["HSE06 single point with band energies (20 atoms, 36 k-points, bands at 11 k-points, spin-polarised): 81 s on 16 vCPUs (AMD EPYC).", "r²SCAN+U single point with independent-particle optics, 2 runs (20 atoms, 200 k-points, spin-polarised): 52 s (1 k-point for the optics, 66 empty bands) and 19 min (93 empty bands) on 16 vCPUs (AMD EPYC).", "Together these used 5.7 vCPU-hours."]}}